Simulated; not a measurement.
{"formula": "FrBa2Ni2F9", "space_group": "R3m", "property": "electric field gradients and quadrupole couplings", "method": {"name": "r²SCAN+U (U = 2.4 eV on Ni)", "program": "our DFT code", "known_error": "In our tests on 74 crystals, none a known magnet or with a U, 83 quadrupole couplings lay typically 10% from the measured ones, but small ones can be far off, and in four salts with nearly degenerate d orbitals Fe's Mössbauer splittings were mostly 1.6 to 3 times too large."}, "notes": ["The gradients are for atoms at rest. Vzz is the tensor's principal value of largest size. A coupling is the size of eQVzz/h, for the isotope's tabulated quadrupole moment Q (Stone, IAEA, INDC(NDS)-0833, 2021). A site's number counts its element's sites in the structure's order.", "We haven't compared a gradient at Fr with measurement, so the known error doesn't cover it.", "The gradients are those of the magnetic state, whose order, uneven filling of the orbitals or slight distortion can give a site a gradient or an asymmetry that the structure's symmetry forbids. Where it makes a site's atoms differ, the largest is given. An NQR line leaves out the hyperfine field of that order, which would split it.", "The values leave out spin–orbit coupling.", "The remaining notes are on the crystal's structure and ground state.", "Nearly all the compounds of Fr from which the hull is built are copies of like elements' compounds, so a missing competing phase is likelier than usual.", "In our tests on five chlorides and bromides, the gap in r²SCAN with a U was up to 1.5 eV too narrow. We have tested no fluoride, whose gap may be several eV too narrow.", "With spin–orbit coupling a gap in r²SCAN+U is usually too narrow, so it needn't be nearer the real one than the gap without.", "r²SCAN+U can choose the wrong magnetic order, or give one to a crystal that really has none."], "caution": "Some of these results are doubtful; see the notes after them.", "values": {"sites": {"Fr": {"Vzz_1e21_V_per_m2": 13.3, "asymmetry": 0.0}, "Ba1": {"Vzz_1e21_V_per_m2": -11.6, "asymmetry": 0.0, "Vzz_axis": "along c", "isotope": "137Ba", "quadrupole_coupling_size_MHz": 66.2, "highest_NQR_line_MHz": 33.1}, "Ba2": {"Vzz_1e21_V_per_m2": -2.83, "asymmetry": 0.0, "Vzz_axis": "along c", "isotope": "137Ba", "quadrupole_coupling_size_MHz": 16.2, "highest_NQR_line_MHz": 8.08}, "Ni1": {"Vzz_1e21_V_per_m2": 0.096, "asymmetry": 0.0, "isotope": "61Ni", "quadrupole_coupling_size_MHz": 0.374, "highest_NQR_line_MHz": 0.187}, "Ni2": {"Vzz_1e21_V_per_m2": 0.154, "asymmetry": 0.0, "isotope": "61Ni", "quadrupole_coupling_size_MHz": 0.604, "highest_NQR_line_MHz": 0.302}, "F1": {"Vzz_1e21_V_per_m2": 8.19, "asymmetry": 0.13}, "F2": {"Vzz_1e21_V_per_m2": 7.17, "asymmetry": 0.31}, "F3": {"Vzz_1e21_V_per_m2": 4.82, "asymmetry": 0.53}}}, "structure": {"cell": {"a": 5.893, "c": 21.36}, "sites": [["Fr", "3a", 0, 0, 0], ["Ba", "3a", 0, 0, 0.2147], ["Ba", "3a", 0, 0, 0.4209], ["Ni", "3a", 0, 0, 0.6047], ["Ni", "3a", 0, 0, 0.8269], ["F", "9b", 0.1585, 0.8415, 0.5435], ["F", "9b", 0.1641, 0.8359, 0.3166], ["F", "9b", 0.1657, 0.8343, 0.7809]], "relaxed_in": "r²SCAN+U (U = 2.4 eV on Ni)", "starting_structure": "a guess, made by putting other elements into another crystal's structure, with its cell estimated from like compounds, by learned potentials and a fit to DFT's volumes"}, "ground_state": {"method": "r²SCAN+U", "program": "our DFT code", "energy_above_hull_meV_per_atom": 30, "magnetic_order": "ferrimagnetic"}, "notes_on_the_results": {"notes": ["The gradient at Ni1 and Ni2 is less sure than the known error says. In our repeats of gradients over 0.3 × 10²¹ V/m² that passed our other checks, our DFT code's and VASP's sizes differed by over a quarter at 17 of 48 sites of Ni and 12 of 44 of Ir, against 4% of all others.", "The remaining notes are on the crystal's structure and ground state.", "Its opposed Ni moments are equal, as in an antiferromagnet, and it counts as ferrimagnetic only because no symmetry relates their sites."]}, "run_times": {"this_property": ["Our DFT code, r²SCAN+U single point with electric field gradients (14 atoms, 196 k-points, spin-polarised): 2.4 min on 4 vCPUs (Intel Xeon)."]}}